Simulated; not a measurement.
{"fragment": "cyclo[CCH2CH2CHCHCHCH2CH]", "formula": "C8H10", "face": "IrAl(110)", "about": "Part of a network of reactions for the thermal atomic layer deposition of IrAl on itself. The slab was cut from the crystal at rev-vdW-DF2's lattice (a = 3.006 Å), and is 6.5 Å thick, with its lowest 50% of atoms held and Al and Ir outermost. In rev-vdW-DF2 it had the lowest surface energy, by only 1 to 3%, of 8 endings of 5 low-index faces that aren't polar, each in its smallest cell, at chemical potentials midway between those of the film's equilibria with its two neighbouring solids. In rev-vdW-DF2's tests of this slab with Cl, CO and an adatom, a finer k-mesh than the energies' moved an energy of adsorption by up to 0.04 eV (2.2%), a wider cell (where the site was the same) by 0.02 eV (1.0%), and more held layers by 0.08 eV (4.1%), where the percentages are of those energies' mean size.", "method": "Plane-wave PAW DFT. rev-vdW-DF2 made the structures and vibrations, from starts that learned potentials proposed, and r²SCAN+rVV10, optB88-vdW and RPBE are single points on those structures. optB88-vdW is close kin to rev-vdW-DF2, so their agreement shows little, and RPBE has no dispersion, so it binds large fragments too weakly. A star marks what is adsorbed. Each fragment is alone in its cell on a clean face, where a film that grows is crowded and rough. Energies are electronic, with no zero-point energy unless they say so. The slab is Al32Ir32, with its lowest 32 atoms held, in a cell of 1.02 nm² by 22.5 Å, with a dipole correction. Its k-mesh is 2×2 shifted for structures and 3×3 for energies, which are extrapolated from a Gaussian smearing of 0.2 eV. Each energy had a search for lower electronic states. rev-vdW-DF2's also tested for a magnet, and the other methods have spin only where it found one. Free molecules and solids were relaxed in rev-vdW-DF2 too, in cells and meshes of their own, and each method has one cutoff for them and the slab. Atoms count as bonded within 1.22 times the sum of their covalent radii plus 0.1 Å, and hollows of different stacking aren't told apart. Wavenumbers are with the slab held still, so by the reduced mass the stretch of a bond to one of its atoms is too low, by up to about half where that atom is much the lighter.", "search": "The learned potential PET-MAD relaxed 112 starts, which were made by docking it at random sites. It then tried 96 changes to the lowest. Another learned potential relaxed 144 more starts. DFT relaxed 2 of the proposed structures.", "known_errors": ["Against 9 binding energies of H, O and small molecules on Ru, Rh and Ir, derived from measurements, the mean absolute error was 0.33 eV (29% of the mean size) in rev-vdW-DF2, 0.49 (43%) in r²SCAN+rVV10, 0.33 (29%) in optB88-vdW and 0.29 (25%) in RPBE. In rev-vdW-DF2, all of them were too strong. RPBE's error is mostly that of NH₃ and two alkanes, which it binds too weakly or not at all. In rev-vdW-DF2, 7 differences between them of over 0.2 eV (0.61 on average) were 25% off, and 100% had the right sign. So rev-vdW-DF2 missed our pass mark (0.2 eV and 25%, with differences under 50% off and 85% right in sign). Trends between faces are barely tested. No measured case had a halogen, a precursor or a large ligand, or was on Mo or a compound.", "A random 75 early fragments were searched again, about three times as hard and from another seed. In rev-vdW-DF2 that found a state over 0.1 eV lower (3% of a mean formation energy) in 6 of them, by at most 0.8 eV. The larger ones among them had had about 50 to 65 starts on PET-MAD, where later ones have 112."], "first_starts_that_became_something_else_on_PET-MAD": {"[CH]1[CH2][CH][CH]2[CH][CH2][CH2][C]12*": 6, "[CH]1[CH][CH]2[CH2][CH2][C]2[CH][CH2]1*": 3, "[CH]1[CH][CH]2[CH2][CH][C]2[CH2][CH2]1*": 3, "cyclo[CCCH2CH2CHCHCHCH2]* + H*": 2, "others": 7}, "formation_energy_eV": {"reaction": "8 CH4(g) → cyclo[CCH2CH2CHCHCHCH2CH]* + 11 H2(g)", "rev-vdW-DF2": 7.3, "r²SCAN+rVV10": 8.02, "optB88-vdW": 7.53, "RPBE": 10.22, "range": "2.92 eV, 35% of their mean size (0.72 eV without RPBE)", "signs": "agree"}, "in_rev-vdW-DF2": {"bonded": "C to 1 Al and 1 Ir (×2); H to 1 Ir; C to 1 Ir (×3)", "bonds_to_the_slab_Å": {"C1–Ir(s)": [2.08], "C1–Al(s)": [2.26], "C2–Al(s)": [2.23], "C2–Ir(s)": [2.31], "H3–Ir(s)": [1.82], "C7–Ir(s)": [2.25], "C9–Ir(s)": [2.27], "C11–Ir(s)": [2.19]}, "own_bonds_Å": {"C1–C2": 1.41, "C2–H3": 1.22, "C2–C4": 1.52, "C4–C7": 1.54, "C7–C9": 1.43, "C9–C11": 1.5, "C11–C13": 1.54, "C1–C16": 1.51, "C13–C16": 1.55}, "bader_charge_e": -0.84, "bader_charges_e": {"C1": -0.33, "C2": -0.38, "C4": 0.04, "C7": -0.12, "C9": -0.11, "C11": -0.09, "C13": 0.05, "C16": 0.03}, "work_function_eV": {"clean": 5.22, "with_it": 4.07}, "d_band_centre_of_the_bonded_atoms_when_clean_eV": -1.69, "largest_move_of_a_slab_atom_Å": 0.22, "wavenumbers_cm-1": "121 139 183 207 259 292 309 317 339 387 402 496 549 579 650 667 759 793 796 833 850 907 923 935 987 1006 1011 1044 1109 1117 1157 1173 1216 1221 1261 1286 1307 1329 1349 1389 1406 1416 1428 1441 1840 2857 2886 2905 2916 2943 2949 2959 2983 3022", "poses_and_their_eV_above_it_on_the_structures_mesh": [["C to 1 Al and 1 Ir (×2); H to 1 Ir; C to 1 Ir (×3)", 0.0], ["C to 1 Al and 1 Ir (×2); C to 1 Al; C to 1 Ir (×2)", 0.76]], "structure_Å": "C1 0.00 0.00 1.54; C2 -0.88 -1.10 1.64; H3 -0.28 -2.16 1.61; C4 -2.11 -1.23 2.52; H5 -1.88 -0.88 3.55; H6 -2.33 -2.30 2.61; C7 -3.40 -0.53 2.08; H8 -4.28 -1.07 2.45; C9 -3.60 0.89 2.00; H10 -4.58 1.23 2.35; C11 -2.55 1.97 2.02; H12 -3.06 2.88 2.37; C13 -1.37 1.77 2.99; H14 -1.76 1.22 3.87; H15 -1.10 2.77 3.37; C16 -0.04 1.14 2.53; H17 0.50 0.79 3.43; H18 0.62 1.95 2.15; Al(s) -1.41 -0.01 -0.22; Ir(s) 1.21 -0.10 -0.14; Ir(s) -0.49 -2.47 -0.18; Ir(s) -3.97 -0.03 -0.04; Ir(s) -2.27 2.40 -0.11"}, "run_times": ["a search for a fragment's poses with the learned potential PET-MAD (82 atoms): 491 s on 16 vCPUs (AMD EPYC).", "relaxations with a learned potential, and not DFT (82 atoms): 10 s on one shared H100.", "rev-vdW-DF2 relaxation of a slab, 3 runs (64 to 82 atoms): 18 to 217 s each on 16 vCPUs (AMD EPYC, Intel Xeon).", "rev-vdW-DF2 single point on a slab, with a search for lower electronic states, 3 runs (64 to 82 atoms): 18 to 236 s each on 16 vCPUs (AMD EPYC, Intel Xeon).", "r²SCAN+rVV10 single point on a slab, with a search for lower electronic states, 2 runs (64 to 82 atoms): 67 to 76 s each on 16 vCPUs (AMD EPYC).", "optB88-vdW single point on a slab, with a search for lower electronic states, 2 runs (64 to 82 atoms): 24 to 51 s each on 16 vCPUs (AMD EPYC, Intel Xeon).", "RPBE single point on a slab, with a search for lower electronic states, 2 runs (64 to 82 atoms): 18 to 39 s each on 16 vCPUs (AMD EPYC, Intel Xeon).", "rev-vdW-DF2 force constants of an adsorbate by finite differences in the DFT code, 3 runs (82 atoms): 357 to 1,417 s each on 16 vCPUs (AMD EPYC, Intel Xeon)."]}